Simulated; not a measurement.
{"formula": "ScMg2Al", "space_group": "Pmmm", "property": "orbital make-up of the electronic states", "method": {"name": "r²SCAN, with Löwdin's projections of the states", "program": "our DFT code", "known_error": "In our tests on 61 crystals, our DFT code and VASP agreed within 0.05 eV on a centre and 1 point on a share nine times in ten, but another choice of orbitals often changes a share by 10 to 60% of itself, and typically moves a centre by 0.1 eV, or by 0.3 for an early metal's d and 0.7 for a metal's p."}, "notes": ["Our DFT code projects the states on free atoms' orbitals, made orthogonal by Löwdin's method, and our own script averages over energy, so counts and shares are approximate.", "A shell's centre is the mean energy of the middle 80% of its filled states, over all its element's atoms, and its marks are the means around their 10% and 90% points. Its count includes its share of the bonds, so a formally empty shell has one too.", "Energies are from the Fermi level, and states are counted down to −17 eV. A shell may have gaps between its marks, so its centre is a mean and needn't be a level. Weight in a distant band can pull a mark far out, and the centre too.", "Densities of states are of both spins, and are converged to about 5%, except beside narrow peaks and in dips. Those at the Fermi level are averaged over about 0.1 eV, so beside a steep edge they take in its tail.", "The rest of the states lies in shells that aren't named, such as most elements' outer s, or in no orbital, as between the atoms. Most metals' empty p shells aren't projected on, so their neighbours' counts and shares take in part of that weight.", "The d shell of Sc is wide enough to take in part of the neighbours' states, so its weight in the filled states and at the Fermi level can be too high."], "values": {"filled_shells": {"Sc 3d": {"electrons_per_atom": 2.2, "centre_eV": -1.19, "lower_mark_eV": -3.5, "upper_mark_eV": -0.2}, "Al 3p": {"electrons_per_atom": 3.1, "centre_eV": -2.08, "lower_mark_eV": -4.6, "upper_mark_eV": -0.5}}, "states_at_the_fermi_level_per_eV_per_atom": 0.43, "mean_states_per_eV_per_atom_in_ranges_from_the_fermi_level": {"−1.5 to 0 eV": 0.61, "−0.3 to 0 eV": 0.48, "0 to 0.3 eV": 0.43, "0 to 1.5 eV": 0.48}, "shares_at_the_fermi_level_percent": {"Sc 3d": 53, "Al 3p": 24, "the rest": 23}, "states_at_the_fermi_level_per_eV_per_atom_of_its_element": {"Sc 3d": 0.91, "Al 3p": 0.42}}, "structure": {"cell": {"a": 4.016, "b": 4.441, "c": 4.601}, "sites": [["Sc", "1a", 0, 0, 0], ["Mg", "1d", 0.5, 0, 0.5], ["Mg", "1g", 0, 0.5, 0.5], ["Al", "1f", 0.5, 0.5, 0]], "relaxed_in": "r²SCAN", "starting_structure": "a calculated one from the Alexandria database"}, "ground_state": {"method": "r²SCAN", "program": "our DFT code", "energy_above_hull_meV_per_atom": 39, "magnetic_order": "none"}, "notes_on_the_results": {"notes": ["Within 1.5 eV of the Fermi level the density of states, per eV and atom and averaged over about 0.1 eV, is highest (0.74) at the upper end of that range. Within 1.5 eV of the Fermi level it is lowest (0.41) at +1.15 eV."]}, "run_times": {"this_property": ["Our DFT code, r²SCAN single point with density of states (4 atoms, 576 k-points, 3,360-point k-mesh for the density of states): 32 s on 4 vCPUs (Intel Xeon)."]}}